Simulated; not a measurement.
{"series": "Selective deposition: MoO₂(acac)₂ [bis(acetylacetonato)dioxomolybdenum] on each surface", "what_changes": "the surface", "about": "These values are gathered from the members' own records, and the series may have further members that aren't given here. A pair of members is compared in the methods that have both. The methods disagree on it if two put it in opposite orders, each by more than any stated margin, and it's otherwise too close to tell if one is within that margin. Signs are counted likewise. A percentage is null where the mean size is within the margin. Agreement between methods doesn't show that they're right.", "quantities": [{"quantity": "the whole molecule's adsorption energy, in eV", "methods_and_checks": ["Plane-wave PAW DFT on slabs in the DFT code. Learned potentials proposed the structures, r²SCAN+rVV10 converged them, and any other method is a single point on those. Energies have no zero-point terms. The fastest of the searched reactions is taken for each member, by transition-state theory at 250 °C and 10 Pa, so its sort can change along the series. No rate can exceed the gas's collisions with a site. A star marks what is bound to the surface, and an amorphous face is one small patch, whose sites may not be typical. A product can fall back until its by-product leaves, or until a further step uses it up, which is assumed to take a second. An H atom that splits off an arriving molecule on a metal is assumed not to return. This method's transition states missed our check against measurements: r²SCAN+rVV10 put 18 of 19, mostly of small molecules on silicon and metals, lower against the gas than experiments do, and was off by 0.38 eV on average (76% of their mean size, or 3.7 decades in a rate at 250 °C), and rev-vdW-DF2 by 0.30 eV (59%). A second check judged r²SCAN+rVV10's mean errors by pass marks that we fixed beforehand. Its measurements are mostly of small molecules, and its desorptions mostly of weakly bound ones, near 200 K. The 55 free-energy barriers to desorption from metals were 22% off, mostly too high, which passes, but is no better than guessing one value for all (rev-vdW-DF2 was 30% off, mostly too low, and misses). Without Au and Ag r²SCAN+rVV10's error is 32%, which would miss. The 31 on bare oxides and graphite were 18% off, which passes (rev-vdW-DF2 was 29% off, and misses). The 20 prefactors of desorption were 1.5 decades off, mostly too high, which only just passes, but is no better than guessing one value for all. The 16 free-energy barriers to a first reaction on metals were 26% off, mostly too low, which misses (rev-vdW-DF2 was 26% off, mostly too low, and misses). The 14 free-energy barriers to a layer's decomposition on metals were 51% off, mostly too high, which misses, and is no better than guessing one value for all (rev-vdW-DF2 was 50% off, and misses). The worst was four times too high, in a perfect layer that left its fragments no free site, and 3 more layers gave no value. The 10 chances that a precursor reacts at a collision were 4.2 decades off, too high in 8, which misses, and is no better than guessing one value for all (rev-vdW-DF2 was 4.0 decades off, too high in 8, and misses). About half of those references are our estimates from the dose that saturates a face, whereas the calculation is for its best site. The 12 chances that H₂ or CH₄ reacts at a collision with a metal were 1.6 decades off, too high in 12, which passes (rev-vdW-DF2 was 1.0 decades off, too high in 10, and passes). The 43 full layers' densities were 27% off, which misses. On metals the outcome was right for 42 of 43 molecules that react on heating, and 18 of 27 that leave whole, which misses. Another 5 of its slowest cases hadn't ended. No rate was checked for a precursor of Mo, Ru or Hf, on a native oxide, or for any precursor on a layer. These are calculated steps on ideal slabs, and no forecast of whether or where a film grows, even where the methods agree. A rule that we built on such steps called 22 of 50 published cases of selective deposition rightly (44%), where always saying “no selectivity” gets 25."], "members": [{"member": "AlN(0001), with NH₂ on three in four of the top Al atoms and NH₃ on the rest", "note": "The bound molecule comes within 2.6 Å of its periodic image, so its energy includes that contact. D3's coefficients for Mo switch near these structures, by a step of about 0.14 eV for each such atom, so HSE06-D3(BJ)'s values are less sure.", "r²SCAN+rVV10": -1.03, "rev-vdW-DF2": -0.9, "optB88-vdW": -1.22, "HSE06-D3(BJ)": -1.09, "ωB97M-V": -1.11}, {"member": "Cu₂O(100) with 5.6 bridging OH per nm² (a model of copper's native oxide)", "note": "The bound molecule comes within 2.6 Å of its periodic image, so its energy includes that contact. D3's coefficients for Mo switch near these structures, by a step of about 0.13 eV for each such atom, so HSE06-D3(BJ)'s values are less sure.", "r²SCAN+rVV10": -1.7, "rev-vdW-DF2": -1.15, "optB88-vdW": -1.5, "HSE06-D3(BJ)": -1.34}, {"member": "Si(100)-(2×1), with one H on each dimer atom", "note": "Its cell is the wider one. D3's coefficients for Mo switch near these structures, by a step of about 0.11 eV for each such atom, so HSE06-D3(BJ)'s values are less sure. Our H-terminated Si(100) is taken to keep all its H, but a dimer's loss of H₂ costs only 2.2 eV on average in r²SCAN+rVV10. So a hot face has some bare dimers, whose reactions are left out, and can outweigh those that are given.", "r²SCAN+rVV10": -0.78, "optB88-vdW": -1.01, "HSE06-D3(BJ)": -1.02, "ωB97M-V": -0.94}, {"member": "TiN(111), with a full layer of O in the places of the next N, and H on one O in three", "note": "Its cell is the wider one. The face has rearranged under the bound molecule, in that 3 of its Ti–N bonds parted. The binding includes that, and no barrier to it was searched for. Our oxidised TiN ends in a closed, ordered layer, in which each O is bonded to three Ti, with no terminal OH or open Ti. In r²SCAN+rVV10 at 250 °C, eight inhibitors reacted 3 to 26 decades more slowly on it than on our amorphous TiO₂, so a real, disordered oxide on TiN may be far more reactive.", "r²SCAN+rVV10": -1.76, "rev-vdW-DF2": -1.31, "optB88-vdW": -1.8}, {"member": "amorphous HfO₂ with 6.7 OH per nm²", "note": "Its cell is the wider one. D3's coefficients for Mo switch near these structures, by a step of about 0.11 eV for each such atom, so HSE06-D3(BJ)'s values are less sure.", "r²SCAN+rVV10": -2.13, "optB88-vdW": -2.16, "HSE06-D3(BJ)": -2.21, "ωB97M-V": -2.11}, {"member": "amorphous Si₃N₄ with 4.3 NH₂ and 4.3 NH per nm²", "note": "Its cell is the wider one. D3's coefficients for Mo switch near these structures, by a step of about 0.13 eV for each such atom, so HSE06-D3(BJ)'s values are less sure.", "r²SCAN+rVV10": -1.21, "rev-vdW-DF2": -1.01, "optB88-vdW": -1.36, "HSE06-D3(BJ)": -1.36}, {"member": "amorphous TiO₂ with 4.1 OH per nm²", "note": "The lowest pose, at -1.94 eV in r²SCAN+rVV10, has one of the molecule's own bonds open. It isn't taken as the bound molecule, as a reaction's path opens such a bond on its way. That can be easy, and a molecule that settles in that pose is held more firmly, and may face higher barriers, than is given. D3's coefficients for Mo switch near these structures, by a step of about 0.13 eV for each such atom, so HSE06-D3(BJ)'s values are less sure.", "r²SCAN+rVV10": -1.78, "rev-vdW-DF2": -1.52, "optB88-vdW": -1.87, "HSE06-D3(BJ)": -1.94}, {"member": "amorphous WO₃ with 4.1 OH per nm² (a model of tungsten's native oxide)", "note": "D3's coefficients for W switch near these structures, by a step of about 0.13 eV for each such atom, so HSE06-D3(BJ)'s values are less sure.", "r²SCAN+rVV10": -1.51, "rev-vdW-DF2": -1.32, "optB88-vdW": -1.67, "HSE06-D3(BJ)": -1.49, "ωB97M-V": -1.4}, {"member": "bare C54-TiSi₂(001)", "note": "The face has rearranged under the bound molecule, in that 1 of its Si–Si bonds parted. The binding includes that, and no barrier to it was searched for. One of its paths starts from a minimum at about -5.8 eV in r²SCAN+rVV10, which lies below the bound molecule but wasn't counted as whole. A molecule that settles there is held more firmly, and may face higher barriers, than is given.", "r²SCAN+rVV10": -4.74, "rev-vdW-DF2": -4.19, "optB88-vdW": -4.32}, {"member": "bare Cu(111)", "note": "Its cell is the wider one.", "r²SCAN+rVV10": -2.19, "rev-vdW-DF2": -1.37, "optB88-vdW": -1.62}, {"member": "bare Mo(110)", "note": "Its cell is the wider one. The bound molecule has a bond far longer than in the gas (Mo–O, by 22%), so it's only loosely called whole. One of its paths starts from a minimum at about -6.7 eV in r²SCAN+rVV10, which lies below the bound molecule but wasn't counted as whole. A molecule that settles there is held more firmly, and may face higher barriers, than is given.", "r²SCAN+rVV10": -6.31, "rev-vdW-DF2": -5.73, "optB88-vdW": -5.69}, {"member": "bare Pt(111)", "note": "Its cell is the wider one.", "r²SCAN+rVV10": -2.63, "rev-vdW-DF2": -1.75, "optB88-vdW": -1.72}, {"member": "bare Ru(0001)", "note": "Its cell is the wider one. The bound molecule has a bond far longer than in the gas (Mo–O, by 21%), so it's only loosely called whole.", "r²SCAN+rVV10": -3.94, "rev-vdW-DF2": -3.2, "optB88-vdW": -3.15}, {"member": "bare TiN(100)", "note": "Its cell is the wider one. The bound molecule comes within 2.5 Å of its periodic image, so its energy includes that contact. The bound molecule has a bond far longer than in the gas (Mo–O, by 144%), so it's only loosely called whole. Its binding, and the barriers that count from it, are those of a molecule that has already opened or partly come apart.", "r²SCAN+rVV10": -5.52, "rev-vdW-DF2": -4.64, "optB88-vdW": -5.05}, {"member": "bare W(110)", "note": "Its cell is the wider one. The bound molecule has a bond far longer than in the gas (Mo–O, by 24%), so it's only loosely called whole.", "r²SCAN+rVV10": -6.31, "rev-vdW-DF2": -5.32, "optB88-vdW": -5.24}, {"member": "bare cubic TaN(100), distorted", "note": "The bound molecule comes within 2.7 Å of its periodic image, so its energy includes that contact. The bound molecule has a bond far longer than in the gas (Mo–O, by 111%), so it's only loosely called whole. Its binding, and the barriers that count from it, are those of a molecule that has already opened or partly come apart. Our TaN(100) has only three planes, which may be too few. ", "r²SCAN+rVV10": -8.2, "rev-vdW-DF2": -7.12, "optB88-vdW": -7.49}, {"member": "hydroxylated monoclinic ZrO₂(-111), with 4.5 bridging OH per nm²", "note": "The face has rearranged under the bound molecule, in that 1 of its Zr–O bonds parted. The binding includes that, and no barrier to it was searched for. D3's coefficients for Mo switch near these structures, by a step of about 0.12 eV for each such atom, so HSE06-D3(BJ)'s values are less sure.", "r²SCAN+rVV10": -2.19, "rev-vdW-DF2": -1.69, "optB88-vdW": -2.02, "HSE06-D3(BJ)": -2.16, "ωB97M-V": -2.06}, {"member": "β-Si₃N₄(0001) with 6.0 OH and 6.0 NH per nm²", "note": "D3's coefficients for Mo switch near these structures, by a step of about 0.10 eV for each such atom, so HSE06-D3(BJ)'s values are less sure.", "r²SCAN+rVV10": -1.39, "rev-vdW-DF2": -1.21, "optB88-vdW": -1.55, "HSE06-D3(BJ)": -1.47, "ωB97M-V": -1.38}]}, {"quantity": "the energy of the fastest reaction's top, from the reactants, in eV"}, {"quantity": "the fastest reaction's barrier from the bound molecule, in eV"}, {"quantity": "the fastest reaction's effective free-energy barrier G at 250 °C and 10 Pa, in eV, such that its rate for a site is (kT/h) exp(−G/kT)"}]}